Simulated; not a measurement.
{"formula": "Cs2RhCl6", "space_group": "Fm-3m", "property": "band gap", "method": {"name": "HSE06, without phonons or spin–orbit coupling", "program": "dft", "known_error": "In our one test on a magnet of a 4d or 5d metal HSE06's gap was about 2 eV wider than the measured one, and in 44 magnetic insulators of 3d metals it missed by 0.7 eV on average."}, "notes": ["The least direct gap is taken within one spin.", "An atomic sphere holds only a third to three quarters of a 4d or 5d ion's spin.", "The remaining notes are on the crystal's structure and ground state.", "r²SCAN+rVV10 can choose the wrong magnetic order, or give one to a crystal that really has none."], "caution": "The crystal's structure or ground state is in some doubt; see the notes after the results.", "values": {"band_gap_eV": 1.46, "gap_type": "indirect", "valence_top_at": "X", "conduction_bottom_at": "L", "least_direct_gap_eV": 1.59, "least_direct_gap_at": "Γ", "sizes_of_the_largest_moments_within_atomic_spheres_μB": {"Rh": 0.69}}, "structure": {"cell": {"a": 10.092}, "sites": [["Cs", "8c", 0.25, 0.25, 0.25], ["Rh", "4a", 0, 0, 0], ["Cl", "24e", 0.231, 0, 0]], "relaxed_in": "r²SCAN+rVV10", "starting_structure": "a calculated one, made by putting other elements into a structure from the Materials Project or the Crystallography Open Database and relaxing it with the learned potential PET-OMat"}, "ground_state": {"method": "r²SCAN+rVV10", "program": "dft", "energy_above_hull_meV_per_atom": 0, "band_gap_eV": 0.1, "magnetic_order": "ferromagnetic"}, "notes_on_the_results": {"notes": ["Both edges belong to the minority spin.", "The remaining notes are on the crystal's structure and ground state.", "A distortion to a lower symmetry strains the crystal by up to 0.5%, which is averaged out in the structure that is given.", "The ground state leaves out spin–orbit coupling, which is strong on Rh, and can change or remove the moments, and with them the order and any gap."]}, "run_times": {"this_property": ["HSE06 single point with band energies, 2 runs (9 atoms, 3×3×3 k-mesh, bands at 3 k-points, spin-polarised): 14 to 15 s each on 16 vCPUs (AMD EPYC)."]}}